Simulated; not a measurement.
{"formula": "Nd2NiO4", "space_group": "Cmce", "property": "orbital make-up of the electronic states", "method": {"name": "r²SCAN+U (U = 2.4 eV on Ni), with Löwdin's projections of the states", "program": "our DFT code", "known_error": "In our tests on eleven compounds of Cr to Ni, VASP's U, which acts on other orbitals than our DFT code's, gave the d states 1 to 9 points more of the valence edge, in one made the lowest empty state another band's, and moved the d states' centre up by up to 0.4 eV and the anion's p down by up to 0.6 in the five where those were compared, while another choice of orbitals often changes a share by 10 to 60% of itself."}, "notes": ["Our DFT code projects the states on free atoms' orbitals, made orthogonal by Löwdin's method, and our own script averages over energy, so counts and shares are approximate.", "A shell's centre is the mean energy of the middle 80% of its filled states, over all its element's atoms, and its marks are the means around their 10% and 90% points. Its count includes its share of the bonds, so a formally empty shell has one too.", "What a shell has below the lowest energy that is counted, as in the 2s bands of N, O and F, is left out, so its count can be short.", "Energies are from the valence-band top, and states are counted down to −12 eV. A shell may have gaps between its marks, so its centre is a mean and needn't be a level. Weight in a distant band can pull a mark far out, and the centre too.", "The U lowers the filled states of the shell that it acts on and raises the empty ones, so these figures depend on its size.", "The shares of the highest filled and the lowest empty state are means over any states that are degenerate with them. Those within 0.3 eV can differ, since a flatter band nearby can outweigh that state.", "The rest of the states lies in shells that aren't named, such as most elements' outer s, or in no orbital, as between the atoms. Most metals' empty p shells aren't projected on, so their neighbours' counts and shares take in part of that weight.", "The d shell of Nd is wide enough to take in part of the neighbours' states, so its weight in the filled states can be too high.", "The remaining notes are on the crystal's structure and ground state.", "Nd is calculated as trivalent, with its 4f electrons held in the core, so their moment and levels are left out. Its PAW file is pslibrary's, regenerated with an added f projector that was set by agreement with VASP.", "In our tests on oxides of divalent Mn or Ni, the gap in r²SCAN with a U was mostly too narrow, by up to 1.8 eV.", "r²SCAN+U can choose the wrong magnetic order, or give one to a crystal that really has none."], "structure": {"cell": {"a": 5.366, "b": 12.156, "c": 5.627}, "sites": [["Nd", "8f", 0, 0.1364, 0.4831], ["Ni", "4a", 0, 0, 0], ["O", "8e", 0.25, 0.4821, 0.25], ["O", "8f", 0, 0.1786, 0.0654]], "relaxed_in": "r²SCAN+U (U = 2.4 eV on Ni)", "starting_structure": "a measured one from the Crystallography Open Database"}, "values": {"filled_shells": {"Nd 5d": {"electrons_per_atom": 1.3, "centre_eV": -3.64, "lower_mark_eV": -5.2, "upper_mark_eV": -1.9}, "Ni 3d": {"electrons_per_atom": 8.2, "centre_eV": -2.95, "lower_mark_eV": -5.5, "upper_mark_eV": -1.0}, "O 2p": {"electrons_per_atom": 5.0, "centre_eV": -3.14, "lower_mark_eV": -5.2, "upper_mark_eV": -1.4}}, "shares_within_0.3_eV_of_the_valence_band_top_percent": {"O 2p": 63, "Ni 3d": 33, "Nd 5d": 1, "the rest": 3}, "shares_within_0.3_eV_of_the_conduction_band_bottom_percent": {"Nd 5d": 84, "O 2p": 8, "Ni 3d": 1, "the rest": 7}, "shares_of_the_highest_filled_state_percent": {"O 2p": 67, "Ni 3d": 30, "the rest": 3}, "shares_of_the_lowest_empty_state_percent": {"Nd 5d": 84, "O 2p": 9, "the rest": 7}}, "ground_state": {"method": "r²SCAN+U", "program": "our DFT code", "energy_above_hull_meV_per_atom": 28, "magnetic_order_without_4f_moments": "antiferromagnetic"}, "run_times": {"this_property": ["Our DFT code, r²SCAN+U single point with density of states (14 atoms, 5×5×5 k-mesh, 1,440-point k-mesh for the density of states, spin-polarised): 69 s on 16 vCPUs (AMD EPYC)."]}}